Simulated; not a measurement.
{"formula": "Sn2(SO4)3", "space_group": "R-3", "property": "orbital make-up of the electronic states", "method": {"name": "r²SCAN, with Löwdin's projections of the states", "program": "our DFT code", "known_error": "In our tests on 61 crystals, our DFT code and VASP agreed within 0.05 eV on a centre and 1 point on a share nine times in ten, but another choice of orbitals often changes a share by 10 to 60% of itself, and typically moves a centre by 0.1 eV, or by 0.3 for an early metal's d and 0.7 for a metal's p."}, "notes": ["Our DFT code projects the states on free atoms' orbitals, made orthogonal by Löwdin's method, and our own script averages over energy, so counts and shares are approximate.", "A shell's centre is the mean energy of the middle 80% of its filled states, over all its element's atoms, and its marks are the means around their 10% and 90% points. Its count includes its share of the bonds, so a formally empty shell has one too.", "Energies are from the valence-band top, and states are counted down to −12 eV, or −17 for Sn 5s. A shell may have gaps between its marks, so its centre is a mean and needn't be a level. Weight in a distant band can pull a mark far out, and the centre too.", "The shares of the highest filled and the lowest empty state are means over any states that are degenerate with them. Those within 0.3 eV can differ, since a flatter band nearby can outweigh that state.", "The rest of the states lies in shells that aren't named, such as most elements' outer s, or in no orbital, as between the atoms.", "These states are calculated without spin–orbit coupling, which would split Sn 5p.", "The remaining notes are on the crystal's structure and ground state.", "The gap in r²SCAN is typically 20 to 30% too narrow, by our tests."], "caution": "Some of these results are doubtful; see the notes after them.", "values": {"filled_shells": {"Sn 5s": {"electrons_per_atom": 1.2, "centre_eV": -4.38, "lower_mark_eV": -11.2, "upper_mark_eV": 0.0}, "Sn 5p": {"electrons_per_atom": 0.9, "centre_eV": -6.31, "lower_mark_eV": -10.3, "upper_mark_eV": -1.8}, "S 3p": {"electrons_per_atom": 1.2, "centre_eV": -6.91, "lower_mark_eV": -9.0, "upper_mark_eV": -3.9}, "O 2p": {"electrons_per_atom": 4.9, "centre_eV": -3.7, "lower_mark_eV": -8.1, "upper_mark_eV": -1.2}}, "shares_within_0.3_eV_of_the_valence_band_top_percent": {"O 2p": 50, "Sn 5s": 40, "Sn 5p": 4, "S 3p": 1, "the rest": 5}, "shares_within_0.3_eV_of_the_conduction_band_bottom_percent": {"Sn 5s": 47, "O 2p": 24, "S 3p": 5, "Sn 5p": 3, "the rest": 20}, "shares_of_the_highest_filled_state_percent": {"O 2p": 55, "Sn 5s": 36, "Sn 5p": 4, "S 3p": 1, "the rest": 5}, "shares_of_the_lowest_empty_state_percent": {"Sn 5s": 47, "O 2p": 24, "Sn 5p": 3, "S 3p": 1, "the rest": 25}}, "structure": {"cell": {"a": 8.391, "c": 25.194}, "sites": [["Sn", "6c", 0, 0, 0.1318], ["Sn", "6c", 0, 0, 0.3382], ["S", "18f", 0.0088, 0.3158, 0.2582], ["O", "18f", 0.0267, 0.2656, 0.2049], ["O", "18f", 0.072, 0.8417, 0.0713], ["O", "18f", 0.0838, 0.8529, 0.7065], ["O", "18f", 0.0906, 0.8637, 0.3855]], "relaxed_in": "r²SCAN", "starting_structure": "a calculated one from the Alexandria database"}, "ground_state": {"method": "r²SCAN", "program": "our DFT code", "energy_above_hull_meV_per_atom": 17, "magnetic_order": "none"}, "notes_on_the_results": {"notes": ["What a shell has below the lowest energy that is counted, as in the 2s bands of N, O and F, is left out, so its count can be short. That limit may run through a band here, so the marks and centres of Sn 5p may depend on it.", "The remaining notes are on the crystal's structure and ground state.", "Learned potentials relaxed some other structures of this formula and put them higher, and DFT didn't calculate them, so one may still be lower."]}, "run_times": {"this_property": ["Our DFT code, r²SCAN single point with density of states (34 atoms, 4×4×4 k-mesh, 8×8×8 k-mesh for the density of states): 52 s on 16 vCPUs (AMD EPYC)."]}}